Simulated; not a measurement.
{"material": "amorphous Al₀.₆Sc₀.₄O₁.₅ on InGaAs₂", "family": "amorphous insulators on silicon, germanium and other cubic channels", "design": {"channel": "InGaAs2", "host": "Al", "guest": "Sc", "share": 0.4, "nitrogen": 0}, "what": "one periodic stack of amorphous Al₀.₆Sc₀.₄O₁.₅ and InGaAs₂(001), with two interfaces", "formula": "Al38Ga24In24Sc26As40O108", "method": "A stack is periodic, with two abrupt interfaces on InGaAs₂(001), and has no native oxide, interlayer, hydrogen or fixed charge. Both of the channel's faces end in Ga and In. The insulator has just enough extra anions to take the electrons of the faces' cut bonds. The channel is an unstrained, ordered cell of eight atoms, and not a random alloy. The insulator was melted and quenched between the faces by the learned potential PET-MAD, with every mass set to 25 u, under restraints that keep the channel whole, its back bonds free of anions, the anions apart and the film unpolarised. Then r²SCAN relaxed it for up to about eight steps at one k-point, with the channel's inner planes held, and lined up the two sides by the potentials at their atoms. The insulator's edges are medians over 6 cells of the glass alone, which PET-MAD quenched and r²SCAN relaxed. They are from PBE0 with 1/ε∞ of exact exchange, in one snapshot of PET-MAD's zero-point and 300 K vibrations. The channel's edges are HSE06's at r²SCAN's lattice, with the valence edge raised as spin–orbit coupling raises r²SCAN's. The code is our DFT code, but for the channel's lattice and spin–orbit shift and the glass's ε∞, which are VASP's.", "check_against_measurements": {"summary": "This method failed its check, against internal photoemission from one group on 12 channels and photoemission from seven groups on silicon. Between channels, a change in the insulator's conduction edge over the channel's valence edge was 0.68 eV off (root mean square), where 0.5 was allowed and predicting no change gives 0.70. A change of insulator was 0.69 eV off for electrons, against 0.64, and 0.87 for holes, against 0.92. Without silica, both were about twice as far off as predicting no change. Against internal photoemission, the conduction edges of insulators other than silica lay 0.5 eV too low on silicon, on average, and 0.5 eV too high on germanium. Barriers for holes were 0.7 eV too high on average, and Al₂O₃'s and HfO₂'s on silicon 0.9 to 2.3 eV too high. Nine of the alloy channels weren't compared, SiGe among them. The channel's gap, which the barrier for electrons subtracts, is unchecked, as are the density, the permittivity and the bonds.", "properties": {}}, "caveats": ["The potential feels no long-range field, and it sets where the ions near the interface end up, and so the interface's dipole. Melting eight pairs again in r²SCAN moved their mean barriers by up to 0.7 eV, and the standard errors leave that out.", "A stack has a gap if r²SCAN gives it over 0.3 eV at its one k-point. The others are averaged in, and the mean is unsound if they are the majority.", "By our own rule, a cell is partly crystallised if its cations' strongest Bragg peak is over half a perfect crystal's. Glassy ones have 0.15 to 0.4 of it, and some lie between.", "The hybrid's gaps of these glasses can miss those of real films by about 2 eV either way. Silica's is 9.9 eV against a measured 8.9 (Afanas'ev and Stesmans, 2000)."], "against_photoemission": "This very pair wasn't compared. In the check's Al₂O₃ on InGaAs₂, the insulator's conduction edge over the channel's valence edge is 0.27 eV below one group's measured value, and the barrier for holes is 1.33 eV above what follows from that group's gap of the insulator. This design may miss by another amount.", "this_stack": {"electron_barrier_ev": 2.873, "hole_barrier_ev": 3.122, "r2scan_gap_at_one_k_point_ev": 1.521}, "mean_of_all_stacks": {"electron_barrier_ev": 2.915, "hole_barrier_ev": 3.08, "percent_with_a_gap": 100.0}, "partly_crystallised": false, "strongest_bragg_peak_of_the_cations": 0.149, "mean_atom_of_the_channel_faces": {"bonds_to_insulator_anions": 2.188, "bonds_to_insulator_cations": 0.25, "bonds_along_the_face": 0.0, "share_with_under_four_bonds": 0.0}, "largest_force_left_ev_angstrom": 0.051, "quench_ps": 13.8, "structure_from_learned_potential": {"lattice_angstrom": [[11.782, 0.0, 0.0], [0.0, 11.782, 0.0], [0.0, 0.0, 31.935]], "sites_fractional": [["Ga", 0.9915, 0.9572, 0.4567], ["In", 0.282, 0.3076, 0.4697], ["Ga", 0.9642, 0.4865, 0.4559], ["In", 0.2576, 0.7074, 0.4655], ["Ga", 0.5113, 0.0514, 0.447], ["In", 0.7763, 0.2183, 0.469], ["Ga", 0.5277, 0.4987, 0.4592], ["In", 0.7466, 0.7564, 0.4681], ["As", 0.1165, 0.3829, 0.4186], ["As", 0.3684, 0.1563, 0.4117], ["As", 0.1262, 0.8464, 0.4158], ["As", 0.4016, 0.6196, 0.4128], ["As", 0.6325, 0.3559, 0.4185], ["As", 0.8988, 0.1106, 0.4151], ["As", 0.6063, 0.8776, 0.4172], ["As", 0.869, 0.6327, 0.4145], ["Ga", 0.0056, 0.2505, 0.3703], ["In", 0.2455, 0.9963, 0.3705], ["Ga", 0.9978, 0.7466, 0.3683], ["In", 0.252, 0.5027, 0.3692], ["Ga", 0.5061, 0.2592, 0.3681], ["In", 0.7496, 0.9995, 0.3694], ["Ga", 0.4997, 0.7532, 0.3675], ["In", 0.7433, 0.4943, 0.3698], ["As", 0.1151, 0.125, 0.3228], ["As", 0.385, 0.375, 0.3228], ["As", 0.1151, 0.625, 0.3228], ["As", 0.385, 0.875, 0.3228], ["As", 0.6151, 0.125, 0.3228], ["As", 0.885, 0.375, 0.3228], ["As", 0.6151, 0.625, 0.3228], ["As", 0.885, 0.875, 0.3228], ["Ga", 0.0, 0.0, 0.2767], ["In", 0.25, 0.25, 0.2767], ["Ga", 0.0, 0.5, 0.2767], ["In", 0.25, 0.75, 0.2767], ["Ga", 0.5, 0.0, 0.2767], ["In", 0.75, 0.25, 0.2767], ["Ga", 0.5, 0.5, 0.2767], ["In", 0.75, 0.75, 0.2767], ["As", 0.1151, 0.375, 0.2306], ["As", 0.385, 0.125, 0.2306], ["As", 0.1151, 0.875, 0.2306], ["As", 0.385, 0.625, 0.2306], ["As", 0.6151, 0.375, 0.2306], ["As", 0.885, 0.125, 0.2306], ["As", 0.6151, 0.875, 0.2306], ["As", 0.885, 0.625, 0.2306], ["Ga", 0.0, 0.25, 0.1845], ["In", 0.25, 0.0, 0.1845], ["Ga", 0.0, 0.75, 0.1845], ["In", 0.25, 0.5, 0.1845], ["Ga", 0.5, 0.25, 0.1845], ["In", 0.75, 0.0, 0.1845], ["Ga", 0.5, 0.75, 0.1845], ["In", 0.75, 0.5, 0.1845], ["As", 0.1151, 0.125, 0.1383], ["As", 0.385, 0.375, 0.1383], ["As", 0.1151, 0.625, 0.1383], ["As", 0.385, 0.875, 0.1383], ["As", 0.6151, 0.125, 0.1383], ["As", 0.885, 0.375, 0.1383], ["As", 0.6151, 0.625, 0.1383], ["As", 0.885, 0.875, 0.1383], ["Ga", 0.0019, 0.0028, 0.0937], ["In", 0.2506, 0.2476, 0.0905], ["Ga", 0.9999, 0.5005, 0.0911], ["In", 0.258, 0.7439, 0.0914], ["Ga", 0.5008, 0.0026, 0.0941], ["In", 0.7548, 0.2441, 0.0895], ["Ga", 0.506, 0.5057, 0.0915], ["In", 0.7569, 0.7404, 0.0902], ["As", 0.1233, 0.3842, 0.0455], ["As", 0.3894, 0.1178, 0.045], ["As", 0.1242, 0.8819, 0.051], ["As", 0.4114, 0.6427, 0.0414], ["As", 0.6184, 0.3801, 0.0458], ["As", 0.896, 0.1168, 0.0423], ["As", 0.6301, 0.891, 0.0498], ["As", 0.8873, 0.6133, 0.0393], ["Ga", 0.0202, 0.2455, 1.0], ["In", 0.2802, 0.9671, 0.9994], ["Ga", 0.0149, 0.7568, 0.0058], ["In", 0.2832, 0.499, 0.0045], ["Ga", 0.4839, 0.2682, 0.0029], ["In", 0.7803, 0.9655, 0.995], ["Ga", 0.5299, 0.7961, 0.9946], ["In", 0.7782, 0.4466, 0.9919], ["O", 0.9111, 0.33, 0.9711], ["O", 0.6479, 0.5826, 0.4877], ["Sc", 0.5641, 0.4578, 0.7722], ["O", 0.4033, 0.6965, 0.5126], ["Al", 0.3378, 0.4115, 0.6419], ["Al", 0.4996, 0.6347, 0.6815], ["Sc", 0.8524, 0.5156, 0.716], ["Al", 0.3746, 0.6008, 0.747], ["O", 0.8729, 0.1006, 0.7501], ["O", 0.4832, 0.9696, 0.7166], ["Sc", 0.4824, 0.8447, 0.5081], ["O", 0.7301, 0.9424, 0.6911], ["O", 0.7242, 0.6656, 0.5757], ["O", 0.8449, 0.1439, 0.5266], ["Al", 0.1057, 0.7573, 0.8471], ["Al", 0.5395, 0.1315, 0.5253], ["O", 0.7846, 0.6897, 0.725], ["O", 0.9734, 0.3353, 0.5632], ["Sc", 0.3792, 0.1267, 0.8674], ["O", 0.1, 0.6147, 0.8284], ["O", 0.0815, 0.99, 0.7471], ["Al", 0.4538, 0.9234, 0.9117], ["O", 0.0823, 0.3964, 0.8087], ["O", 0.1663, 0.719, 0.6557], ["O", 0.6088, 0.409, 0.839], ["Al", 0.176, 0.7917, 0.93], ["O", 0.2852, 0.9125, 0.7423], ["Sc", 0.2825, 0.8075, 0.5576], ["Sc", 0.5028, 0.6919, 0.8412], ["O", 0.4239, 0.0245, 0.6306], ["O", 0.7737, 0.8006, 0.7952], ["Al", 0.5084, 0.3699, 0.5784], ["Sc", 0.7233, 0.5159, 0.871], ["Sc", 0.0185, 0.7371, 0.6214], ["O", 0.5979, 0.3469, 0.6236], ["O", 0.3501, 0.3335, 0.9849], ["O", 0.8496, 0.7376, 0.6414], ["Sc", 0.9704, 0.8943, 0.5438], ["Sc", 0.9295, 0.7426, 0.7648], ["O", 0.7428, 0.2409, 0.797], ["O", 0.0552, 0.749, 0.5551], ["O", 0.893, 0.3526, 0.7376], ["Sc", 0.4877, 0.1462, 0.7724], ["Sc", 0.2246, 0.5024, 0.8045], ["O", 0.6101, 0.0514, 0.5636], ["O", 0.9651, 0.5416, 0.5128], ["O", 0.4374, 0.3621, 0.6814], ["Sc", 0.9228, 0.3801, 0.91], ["O", 0.641, 0.0463, 0.7695], ["O", 0.3981, 0.5748, 0.6482], ["O", 0.876, 0.367, 0.4809], ["Al", 0.951, 0.0006, 0.7203], ["Al", 0.6228, 0.1398, 0.9283], ["O", 0.3789, 0.3678, 0.7848], ["Al", 0.3323, 0.9213, 0.8226], ["O", 0.1387, 0.7179, 0.9745], ["O", 0.9354, 0.5738, 0.7697], ["O", 0.7419, 0.049, 0.939], ["Al", 0.7733, 0.095, 0.789], ["O", 0.2496, 0.5188, 0.7366], ["Al", 0.1298, 0.0079, 0.6132], ["O", 0.4349, 0.0358, 0.502], ["O", 0.2644, 0.501, 0.9409], ["O", 0.5118, 0.2634, 0.5421], ["O", 0.0518, 0.7991, 0.8978], ["O", 0.3933, 0.4411, 0.4872], ["O", 0.6739, 0.667, 0.876], ["O", 0.5925, 0.2356, 0.966], ["O", 0.0912, 0.3685, 0.9051], ["O", 0.9216, 0.8567, 0.714], ["O", 0.5013, 0.0659, 0.9116], ["O", 0.7409, 0.2835, 0.6848], ["Sc", 0.0928, 0.2769, 0.8547], ["O", 0.0303, 0.3202, 0.6545], ["Sc", 0.9902, 0.2419, 0.7133], ["Al", 0.1573, 0.8692, 0.7646], ["Sc", 0.2419, 0.0333, 0.5164], ["O", 0.3578, 0.0652, 0.8054], ["O", 0.4989, 0.5434, 0.7258], ["Al", 0.0762, 0.6031, 0.5434], ["Al", 0.6255, 0.9447, 0.7295], ["O", 0.6972, 0.2041, 0.8849], ["O", 0.3642, 0.4088, 0.5878], ["Al", 0.5758, 0.2956, 0.6802], ["O", 0.1928, 0.1504, 0.8823], ["Al", 0.8895, 0.4214, 0.5329], ["O", 0.9137, 0.8508, 0.973], ["Al", 0.7993, 0.8064, 0.687], ["Al", 0.7439, 0.6296, 0.6308], ["O", 0.7706, 0.464, 0.9272], ["O", 0.1009, 0.7408, 0.7483], ["O", 0.4158, 0.8727, 0.9635], ["Sc", 0.4265, 0.3952, 0.8509], ["Al", 0.843, 0.8691, 0.8356], ["Al", 0.5211, 0.9587, 0.5988], ["O", 0.0022, 0.5502, 0.6826], ["Sc", 0.3099, 0.3207, 0.7238], ["Sc", 0.7625, 0.1125, 0.6677], ["O", 0.3706, 0.6051, 0.801], ["O", 0.6231, 0.1262, 0.4785], ["O", 0.8205, 0.019, 0.8331], ["Al", 0.7631, 0.0728, 0.566], ["O", 0.6291, 0.6667, 0.6613], ["O", 0.3785, 0.2841, 0.8937], ["O", 0.1937, 0.5859, 0.5091], ["Al", 0.6662, 0.555, 0.5423], ["Sc", 0.2197, 0.0716, 0.7217], ["O", 0.1951, 0.8561, 0.8182], ["Al", 0.2658, 0.6252, 0.6331], ["O", 0.6295, 0.8697, 0.6132], ["O", 0.0244, 0.9049, 0.6102], ["O", 0.0378, 0.5609, 0.5961], ["Al", 0.7052, 0.8202, 0.5712], ["O", 0.4324, 0.8292, 0.8006], ["Sc", 0.843, 0.1044, 0.8887], ["Al", 0.6751, 0.7876, 0.9065], ["Al", 0.4549, 0.0758, 0.6787], ["Al", 0.123, 0.073, 0.9239], ["Sc", 0.0234, 0.194, 0.5391], ["Al", 0.0544, 0.4663, 0.6398], ["O", 0.7799, 0.1638, 0.6099], ["O", 0.6479, 0.8165, 0.5192], ["O", 0.1906, 0.9444, 0.9423], ["O", 0.1551, 0.2298, 0.7315], ["O", 0.7593, 0.441, 0.5581], ["O", 0.3448, 0.9517, 0.8761], ["O", 0.3755, 0.1566, 0.7189], ["Al", 0.6813, 0.7132, 0.7664], ["Sc", 0.2496, 0.3266, 0.932], ["Sc", 0.3632, 0.5434, 0.5406], ["O", 0.4483, 0.5649, 0.8796], ["O", 0.7151, 0.4622, 0.7479], ["O", 0.5333, 0.508, 0.5569], ["O", 0.2596, 0.2867, 0.6549], ["Al", 0.7434, 0.3143, 0.7437], ["O", 0.192, 0.2, 0.5102], ["O", 0.128, 0.1807, 0.9634], ["O", 0.6082, 0.6193, 0.7982], ["O", 0.9827, 0.0205, 0.9122], ["O", 0.5876, 0.8055, 0.7418], ["O", 0.2027, 0.495, 0.6488], ["O", 0.8873, 0.4865, 0.8555], ["O", 0.0913, 0.1459, 0.5935], ["O", 0.8142, 0.928, 0.5665], ["O", 0.9345, 0.2389, 0.8729], ["Sc", 0.7662, 0.3487, 0.6183], ["O", 0.2733, 0.6526, 0.581], ["Al", 0.6469, 0.2642, 0.8392], ["O", 0.2776, 0.8697, 0.498], ["O", 0.8952, 0.8585, 0.4861], ["O", 0.059, 0.012, 0.5088], ["Al", 0.9409, 0.8764, 0.9201], ["O", 0.5846, 0.1438, 0.6748], ["O", 0.2228, 0.9643, 0.5728], ["Al", 0.9883, 0.5137, 0.8165], ["O", 0.8136, 0.8505, 0.8903], ["O", 0.3919, 0.721, 0.7137], ["O", 0.2471, 0.7122, 0.8906], ["Al", 0.1385, 0.2168, 0.6403], ["O", 0.9391, 0.0992, 0.6782], ["O", 0.7995, 0.4972, 0.6472], ["O", 0.6562, 0.7915, 0.9605], ["O", 0.1711, 0.0719, 0.6612], ["Sc", 0.1352, 0.6215, 0.7077], ["Al", 0.4258, 0.8456, 0.7439], ["O", 0.5455, 0.8342, 0.8845], ["O", 0.977, 0.8153, 0.8209], ["O", 0.5841, 0.2903, 0.7412], ["O", 0.2677, 0.4566, 0.8607], ["O", 0.4376, 0.871, 0.5654], ["Al", 0.3033, 0.5729, 0.8955], ["O", 0.5113, 0.2084, 0.8305]]}, "structure_after_r2scan": {"lattice_angstrom": [[11.782, 0.0, 0.0], [0.0, 11.782, 0.0], [0.0, 0.0, 31.935]], "sites_fractional": [["Ga", 0.9819, 0.9542, 0.457], ["In", 0.2761, 0.3004, 0.47], ["Ga", 0.9546, 0.4808, 0.4564], ["In", 0.245, 0.7018, 0.4662], ["Ga", 0.5047, 0.0455, 0.4473], ["In", 0.7665, 0.2122, 0.469], ["Ga", 0.5168, 0.4964, 0.46], ["In", 0.7371, 0.7524, 0.4685], ["As", 0.111, 0.3796, 0.4196], ["As", 0.3652, 0.154, 0.4114], ["As", 0.119, 0.8444, 0.4164], ["As", 0.3955, 0.621, 0.4137], ["As", 0.6248, 0.3537, 0.4195], ["As", 0.8952, 0.1099, 0.4153], ["As", 0.6028, 0.8757, 0.417], ["As", 0.8647, 0.6305, 0.4153], ["Ga", 0.0037, 0.2492, 0.3703], ["In", 0.2426, 0.993, 0.3712], ["Ga", 0.9941, 0.7436, 0.3683], ["In", 0.2488, 0.4996, 0.37], ["Ga", 0.5038, 0.2568, 0.368], ["In", 0.7477, 0.9974, 0.3697], ["Ga", 0.4973, 0.7508, 0.3676], ["In", 0.74, 0.4909, 0.3705], ["As", 0.1151, 0.125, 0.3228], ["As", 0.385, 0.375, 0.3228], ["As", 0.1151, 0.625, 0.3228], ["As", 0.385, 0.875, 0.3228], ["As", 0.6151, 0.125, 0.3228], ["As", 0.885, 0.375, 0.3228], ["As", 0.6151, 0.625, 0.3228], ["As", 0.885, 0.875, 0.3228], ["Ga", 0.0, 0.0, 0.2767], ["In", 0.25, 0.25, 0.2767], ["Ga", 0.0, 0.5, 0.2767], ["In", 0.25, 0.75, 0.2767], ["Ga", 0.5, 0.0, 0.2767], ["In", 0.75, 0.25, 0.2767], ["Ga", 0.5, 0.5, 0.2767], ["In", 0.75, 0.75, 0.2767], ["As", 0.1151, 0.375, 0.2306], ["As", 0.385, 0.125, 0.2306], ["As", 0.1151, 0.875, 0.2306], ["As", 0.385, 0.625, 0.2306], ["As", 0.6151, 0.375, 0.2306], ["As", 0.885, 0.125, 0.2306], ["As", 0.6151, 0.875, 0.2306], ["As", 0.885, 0.625, 0.2306], ["Ga", 0.0, 0.25, 0.1845], ["In", 0.25, 0.0, 0.1845], ["Ga", 0.0, 0.75, 0.1845], ["In", 0.25, 0.5, 0.1845], ["Ga", 0.5, 0.25, 0.1845], ["In", 0.75, 0.0, 0.1845], ["Ga", 0.5, 0.75, 0.1845], ["In", 0.75, 0.5, 0.1845], ["As", 0.1151, 0.125, 0.1383], ["As", 0.385, 0.375, 0.1383], ["As", 0.1151, 0.625, 0.1383], ["As", 0.385, 0.875, 0.1383], ["As", 0.6151, 0.125, 0.1383], ["As", 0.885, 0.375, 0.1383], ["As", 0.6151, 0.625, 0.1383], ["As", 0.885, 0.875, 0.1383], ["Ga", 0.0006, 0.0035, 0.094], ["In", 0.2496, 0.2475, 0.0905], ["Ga", 0.9975, 0.5011, 0.0911], ["In", 0.2559, 0.745, 0.0918], ["Ga", 0.5001, 0.0022, 0.0934], ["In", 0.751, 0.247, 0.0901], ["Ga", 0.5039, 0.5058, 0.0917], ["In", 0.7543, 0.7423, 0.0899], ["As", 0.1191, 0.3827, 0.046], ["As", 0.3824, 0.1132, 0.0448], ["As", 0.1182, 0.8794, 0.0515], ["As", 0.4055, 0.6398, 0.0417], ["As", 0.6105, 0.3771, 0.046], ["As", 0.8929, 0.1201, 0.0438], ["As", 0.6242, 0.8872, 0.0484], ["As", 0.8805, 0.6105, 0.04], ["Ga", 0.0136, 0.2476, 0.0004], ["In", 0.2721, 0.9606, 0.9995], ["Ga", 0.006, 0.7546, 0.007], ["In", 0.2752, 0.4969, 0.0045], ["Ga", 0.4736, 0.2644, 0.003], ["In", 0.7781, 0.972, 0.9979], ["Ga", 0.5193, 0.7838, 0.9951], ["In", 0.7671, 0.4458, 0.9926], ["O", 0.9032, 0.3338, 0.9732], ["O", 0.6372, 0.5761, 0.4888], ["Sc", 0.5442, 0.4458, 0.7723], ["O", 0.3901, 0.6899, 0.5148], ["Al", 0.321, 0.4061, 0.6429], ["Al", 0.4796, 0.6246, 0.6826], ["Sc", 0.8336, 0.5052, 0.7167], ["Al", 0.3545, 0.5947, 0.7484], ["O", 0.8665, 0.0934, 0.7542], ["O", 0.4702, 0.9687, 0.7226], ["Sc", 0.4699, 0.8378, 0.508], ["O", 0.7132, 0.934, 0.6927], ["O", 0.7093, 0.6571, 0.5766], ["O", 0.8345, 0.1372, 0.5271], ["Al", 0.0879, 0.7489, 0.8477], ["Al", 0.526, 0.1233, 0.5259], ["O", 0.7667, 0.6804, 0.7258], ["O", 0.9685, 0.3304, 0.5618], ["Sc", 0.364, 0.1175, 0.8677], ["O", 0.0816, 0.6057, 0.8298], ["O", 0.0665, 0.9794, 0.747], ["Al", 0.4396, 0.9147, 0.9125], ["O", 0.0651, 0.3873, 0.8099], ["O", 0.1461, 0.7106, 0.6565], ["O", 0.5912, 0.398, 0.8393], ["Al", 0.1617, 0.7868, 0.9301], ["O", 0.2697, 0.9034, 0.7422], ["Sc", 0.2732, 0.8002, 0.5584], ["Sc", 0.4856, 0.6844, 0.8412], ["O", 0.4083, 0.0017, 0.6345], ["O", 0.7537, 0.7906, 0.7964], ["Al", 0.4902, 0.3609, 0.5788], ["Sc", 0.7059, 0.505, 0.8715], ["Sc", 0.0013, 0.7316, 0.6213], ["O", 0.5799, 0.3364, 0.6237], ["O", 0.3407, 0.3312, 0.9854], ["O", 0.8321, 0.729, 0.6428], ["Sc", 0.9569, 0.8898, 0.5438], ["Sc", 0.9117, 0.7327, 0.7661], ["O", 0.7273, 0.2319, 0.7978], ["O", 0.0357, 0.7423, 0.5555], ["O", 0.8737, 0.3423, 0.738], ["Sc", 0.4724, 0.1283, 0.7722], ["Sc", 0.2076, 0.4933, 0.8053], ["O", 0.596, 0.0452, 0.5651], ["O", 0.9499, 0.5367, 0.5132], ["O", 0.4211, 0.3532, 0.6821], ["Sc", 0.9105, 0.3776, 0.9109], ["O", 0.6314, 0.0357, 0.7718], ["O", 0.377, 0.5649, 0.6498], ["O", 0.8671, 0.3601, 0.4809], ["Al", 0.9339, 0.9924, 0.7219], ["Al", 0.6081, 0.1316, 0.929], ["O", 0.3621, 0.3663, 0.7867], ["Al", 0.3136, 0.9123, 0.8236], ["O", 0.1277, 0.7131, 0.9752], ["O", 0.9162, 0.5635, 0.7707], ["O", 0.7287, 0.0435, 0.9408], ["Al", 0.7622, 0.0867, 0.7911], ["O", 0.2312, 0.5097, 0.7375], ["Al", 0.1167, 0.0015, 0.613], ["O", 0.425, 0.0267, 0.5014], ["O", 0.2522, 0.4966, 0.9413], ["O", 0.4896, 0.2534, 0.5426], ["O", 0.0362, 0.7932, 0.8987], ["O", 0.3826, 0.4381, 0.4876], ["O", 0.6602, 0.6579, 0.8738], ["O", 0.5819, 0.2293, 0.9666], ["O", 0.0781, 0.3621, 0.9057], ["O", 0.9031, 0.8488, 0.7161], ["O", 0.4863, 0.0572, 0.9128], ["O", 0.7222, 0.2721, 0.6853], ["Sc", 0.0764, 0.2678, 0.8558], ["O", 0.0125, 0.3117, 0.6545], ["Sc", 0.9719, 0.2327, 0.7139], ["Al", 0.142, 0.8581, 0.764], ["Sc", 0.2309, 0.0258, 0.5165], ["O", 0.3388, 0.0555, 0.8061], ["O", 0.477, 0.5343, 0.7271], ["Al", 0.0601, 0.5975, 0.5439], ["Al", 0.6127, 0.9343, 0.7325], ["O", 0.6799, 0.1934, 0.8849], ["O", 0.3476, 0.4022, 0.5888], ["Al", 0.5578, 0.285, 0.6804], ["O", 0.1764, 0.142, 0.8827], ["Al", 0.8783, 0.4139, 0.533], ["O", 0.9027, 0.8487, 0.9751], ["Al", 0.7831, 0.7983, 0.6884], ["Al", 0.7256, 0.6214, 0.6318], ["O", 0.7559, 0.4584, 0.9281], ["O", 0.0827, 0.7302, 0.7489], ["O", 0.4055, 0.8668, 0.9651], ["Sc", 0.4102, 0.387, 0.8515], ["Al", 0.8233, 0.8578, 0.8372], ["Al", 0.509, 0.9496, 0.6004], ["O", 0.9832, 0.5381, 0.6836], ["Sc", 0.2918, 0.3123, 0.7238], ["Sc", 0.7431, 0.1019, 0.6666], ["O", 0.3454, 0.6045, 0.8021], ["O", 0.6133, 0.1217, 0.4801], ["O", 0.8056, 0.0084, 0.8352], ["Al", 0.7503, 0.0663, 0.5657], ["O", 0.6085, 0.6539, 0.6616], ["O", 0.3639, 0.2747, 0.8944], ["O", 0.1791, 0.582, 0.51], ["Al", 0.6534, 0.5457, 0.543], ["Sc", 0.2017, 0.0632, 0.722], ["O", 0.1768, 0.847, 0.8181], ["Al", 0.246, 0.6177, 0.6338], ["O", 0.6192, 0.8625, 0.6143], ["O", 0.0107, 0.8994, 0.6104], ["O", 0.0206, 0.5553, 0.5967], ["Al", 0.692, 0.8124, 0.5717], ["O", 0.4167, 0.8234, 0.8017], ["Sc", 0.8278, 0.0974, 0.89], ["Al", 0.6592, 0.7718, 0.9077], ["Al", 0.4387, 0.064, 0.6808], ["Al", 0.1079, 0.0672, 0.9248], ["Sc", 0.015, 0.1882, 0.5378], ["Al", 0.0354, 0.4583, 0.6397], ["O", 0.7649, 0.1578, 0.6096], ["O", 0.636, 0.8102, 0.5197], ["O", 0.1773, 0.9395, 0.9432], ["O", 0.1382, 0.2214, 0.7321], ["O", 0.7471, 0.4306, 0.5585], ["O", 0.3304, 0.9426, 0.8769], ["O", 0.3576, 0.1474, 0.7194], ["Al", 0.6628, 0.7024, 0.7669], ["Sc", 0.2369, 0.3219, 0.9324], ["Sc", 0.3493, 0.5371, 0.5413], ["O", 0.4326, 0.5577, 0.8795], ["O", 0.6943, 0.4506, 0.7473], ["O", 0.5206, 0.4979, 0.5578], ["O", 0.2416, 0.2816, 0.6564], ["Al", 0.7245, 0.3028, 0.7442], ["O", 0.1837, 0.1926, 0.5098], ["O", 0.1165, 0.1771, 0.9636], ["O", 0.5868, 0.6081, 0.7977], ["O", 0.9672, 0.0139, 0.9141], ["O", 0.5697, 0.7956, 0.7424], ["O", 0.1831, 0.4877, 0.6495], ["O", 0.8704, 0.4767, 0.8563], ["O", 0.079, 0.1393, 0.5931], ["O", 0.8004, 0.9213, 0.567], ["O", 0.9195, 0.2326, 0.8759], ["Sc", 0.7476, 0.3404, 0.6189], ["O", 0.2574, 0.646, 0.582], ["Al", 0.629, 0.2532, 0.8392], ["O", 0.2673, 0.8626, 0.4989], ["O", 0.8843, 0.8559, 0.4859], ["O", 0.0492, 0.0068, 0.5093], ["Al", 0.9249, 0.8695, 0.9215], ["O", 0.5658, 0.134, 0.6741], ["O", 0.2115, 0.9571, 0.5733], ["Al", 0.971, 0.5044, 0.8173], ["O", 0.797, 0.8394, 0.8924], ["O", 0.3748, 0.7138, 0.7145], ["O", 0.2313, 0.7061, 0.8908], ["Al", 0.122, 0.2108, 0.6401], ["O", 0.9168, 0.09, 0.6799], ["O", 0.7808, 0.4885, 0.648], ["O", 0.6395, 0.7595, 0.961], ["O", 0.1536, 0.0667, 0.6614], ["Sc", 0.1161, 0.61, 0.708], ["Al", 0.4101, 0.8374, 0.7452], ["O", 0.5304, 0.8231, 0.8863], ["O", 0.9574, 0.8044, 0.8223], ["O", 0.5655, 0.276, 0.7419], ["O", 0.2523, 0.4487, 0.8617], ["O", 0.4278, 0.8651, 0.5657], ["Al", 0.2876, 0.5672, 0.8952], ["O", 0.4947, 0.1952, 0.83]]}, "definitions": "The barrier for holes is the channel's valence edge less the insulator's, and that for electrons is the insulator's conduction edge less the channel's. By our own rule, the glass's valence edge passes over one filled level for every 20 anions, which in oxides usually puts it 0.2 to 0.7 eV under the highest, and with nitrogen can put it further. Its conduction edge passes over up to as many empty levels that are spread over fewer than ten atoms.", "run_times": ["r²SCAN and HSE06 on the channel's crystal in our DFT code (8 atoms): 279 s on 16 vCPUs (AMD EPYC).", "melt, quench and vibrations of the glass with PET-MAD, 6 runs (120 atoms): 1,468 to 2,858 s each on 4 vCPUs (AMD EPYC, Intel Xeon).", "r²SCAN relaxation of the glass in our DFT code, 6 runs (120 atoms): 139 to 681 s each on 16 vCPUs (AMD EPYC).", "levels of the glass in our DFT code, once with HSE06 and twice with dielectric-dependent PBE0, 6 runs (120 atoms): 236 to 462 s each on 16 vCPUs (AMD EPYC, Intel Xeon).", "melt and quench of the insulator on the channel with PET-MAD, 10 runs (260 atoms): 1,115 to 1,648 s each on 16 vCPUs (AMD EPYC).", "r²SCAN relaxation of the stack in our DFT code, 10 runs (260 atoms): 337 to 635 s each on 16 vCPUs (Intel Xeon)."]}